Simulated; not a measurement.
{"formula": "BaMg(CO3)2", "space_group": "R-3c", "property": "point defect", "of": {"defect": "interstitial H"}, "method": {"name": "r²SCAN supercell at one k-point, searched from several starting structures in PBEsol, corrected for its size, and set against HSE06's band edges", "program": "VASP 6.6.1, with our DFT code for the band edges and the permittivity, and pydefect 0.10.1 for the correction", "known_error": "Hydrogen's levels were 0.07 eV from measured ones on average in eight semiconductors, though in wide gaps it came out deep where a shallow state is also seen; formation energies were 0.5 eV off for Schottky and Frenkel pairs, nearly all in halides, and a like calculation of neutral oxygen vacancies was 0.8 eV off."}, "notes": ["Charges from +1 to −3 were calculated, in a supercell of 80 atoms whose images lie 10.0 Å apart. There, at one mean-value k-point, away from Γ, VASP relaxed 16 defect structures with PBEsol, and then, with r²SCAN, the best at each charge that the defect held. A relaxation stops, often at its first step in the second functional, once it is predicted to gain under 4 meV more in the first or 8 meV in the second, and that gain is counted. One that runs out of steps may have up to 50 meV left. The size correction (after Kumagai and Oba) uses a static permittivity of 8.6 to 13.8 by axis.", "A charge more negative than −1 would be unusual for this defect, and isn't counted. Its last electrons may be trapped on the host's atoms beside it. Whether a charge more negative than −1 is stable isn't known, since that turns on an energy that this method can't give.", "Only its likeliest places were calculated, so a lower one may have been missed. Only the nearest neighbours are listed, so longer bonds may be left out. HSE06 often makes so wide a gap too narrow, by a few tenths of an eV or, in the widest, by over 2 eV, so levels may lie further from one edge or both than is given, and one just inside the true gap may be missed. The edges' error also passes into the formation energies of charged states, and of those with a shallow or localised carrier.", "The remaining notes are on the crystal's structure and ground state.", "The gap in r²SCAN is typically 20 to 30% too narrow, by our tests."], "caution": "Some of these results are doubtful; see the notes after them.", "values": {"host_band_gap_eV": 6.28, "stable_charges": [1, -1], "further_charges_may_be_stable": true, "transition_levels": [{"charges": "+1/-1", "above_valence_band_eV": 3.19, "below_conduction_band_eV": 3.09}], "formation_energy_with_fermi_level_at_valence_band_top_eV": {"+1": -1.53, "-1": 4.86}, "formation_energy_with_fermi_level_in_mid_gap_eV": 1.61, "growth_for_these_energies": {"favours_the_defect": "most", "chemical_potentials_from_elements_at_0_K_eV": {"H": -0.71}, "in_equilibrium_with": ["H₂ gas at 1000 K and 1 bar"]}}, "structure": {"cell": {"a": 5.025, "c": 33.491}, "sites": [["Ba", "6a", 0, 0, 0.25], ["Mg", "6b", 0, 0, 0], ["C", "12c", 0, 0, 0.1306], ["O", "36f", 0.0418, 0.482, 0.2962]], "relaxed_in": "r²SCAN", "starting_structure": "a calculated one from the Materials Project"}, "ground_state": {"method": "r²SCAN", "program": "our DFT code", "energy_above_hull_meV_per_atom": 1, "magnetic_order": "none"}, "notes_on_the_results": {"notes": ["Aligned by the mean electrostatic potential, HSE06's valence-band top lies 0.90 eV below r²SCAN's, and its conduction-band bottom 0.44 eV above r²SCAN's, whose gap is 4.94 eV with the supercell's settings. Unless it is said below, a deep level stays put while those edges move, so its depth changes by that edge's shift.", "The level (+1/−1) takes more than one electron at once (negative U), and there the charge 0 lies 1.18 eV higher with its hole self-trapped (and its self-interaction taken out).", "At a charge of +1, it has 2 O at 1.16 to 1.24 Å. At a charge of −1, it has 1 C at 1.11 Å. At a charge of −2, with one unpaired electron and 55% of the atoms' spin on one C, it has 1 C at 1.11 Å. At a charge of −3, it has 1 C at 1.13 Å.", "The following capture's numbers are only for information, and aren't settled, since the energy of one of its two charges isn't. At a charge of −2 the defect can capture a hole from the valence-band top, which frees 5.61 eV. The atoms then move, by 5.3 amu^½ Å in mass-weighted distance, and give 2.40 eV to phonons, so the emission peaks at 3.22 eV. Of that relaxation, 0.33 eV is the correction for the cell's size, mostly for the ions' polarisation beyond it. The motion and its forces are only those within the cell. By the forces that set off that motion, the phonons' mean energy is 97 meV, and so the Huang–Rhys factor is 25. That makes the band 1.14 eV wide at half its height in the cold, and 1.16 eV at 300 K. The two states' parabolas cross 1.1 eV up, which is the classical barrier to capture without light. Any error in HSE06's gap passes into these energies.", "These numbers aren't settled, and are only for information. With the Fermi level at the valence-band top, the formation energy came out at 10.47 eV at a charge of −2 and 16.45 eV at −3. Counted from the valence-band top, the runs put the level (−1/−2) at 5.61 eV and the level (−2/−3) at 5.98 eV.", "With the Fermi level at the valence-band top, the formation energy is 2.85 eV at a charge of 0. By these runs that charge is never stable.", "H₂ is taken as no richer than at 1000 K and 1 bar, and all else is at 0 K. Steam and hydrogen's other gaseous compounds are counted only as solids at 0 K, so in a crystal that hydrogen reduces easily the true formation energy is higher. With the Fermi level less than 1.53 eV above the valence-band top, or less than 1.42 eV below the conduction-band bottom, its energy is below zero, so it would form until it had pushed the Fermi level back."]}, "run_times": {"this_property": ["Our DFT code, r²SCAN single point (20 atoms, 49 k-points): 8 s on 4 vCPUs (AMD EPYC).", "Our DFT code, HSE06 single point (20 atoms, 25 k-points): 23 s on 16 vCPUs (AMD EPYC).", "Our DFT code, r²SCAN single point with band energies (20 atoms, 100 k-points, bands at 4 k-points): 11 s on 4 vCPUs (AMD EPYC).", "Our DFT code, r²SCAN DFPT Γ-point phonons, permittivity and Born charges with their ground state (20 atoms, 49 k-points, further k-points of its own for the field's response): 29 s on 16 vCPUs (AMD EPYC).", "pydefect, finite-size charge corrections, 28 runs: 2 to 5 s each on 4 vCPUs, summing to 71 s.", "Its runs, timed or not, include those on the perfect crystal, and any on an element, but not those behind its hull of competing phases."]}}